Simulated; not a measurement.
{"material": "amorphous In₅₆W₁₇Al₁₅Si₁₂ oxide", "nominal_atomic_percent": {"Al": 5.33, "In": 19.89, "O": 64.48, "Si": 4.26, "W": 6.04}, "how_its_cells_were_made": "The learned potential PET-MAD-S 1.6 cooled 6 melts of about 99 atoms (starting temperature 3100 to 3500 K) at 68 to 76 K/ps, with its pressure corrected to DFT's, to 45% of their starting temperature, and then to 300 K in a few ps. VASP, in r²SCAN+rVV10 without spin, then relaxed each glass's atoms and volume at 0 K. Springs kept the hot anions from pairing. So fast a quench leaves more disorder than a real glass has, and the composition may really crystallise or unmix.", "cell": "Number 1 of 6. One cell's values scatter about the glass's.", "atoms_in_the_cell": {"Al": 6, "In": 20, "O": 65, "Si": 4, "W": 6}, "structure": {"method": "A learned potential's quench, last relaxed in r²SCAN+rVV10 by our DFT code.", "cubic_cell_side_angstrom": 10.897, "positions_angstrom": {"Al": [[4.61, 10.58, 6.98], [7.15, 8.76, 6.18], [0.06, 9.11, 10.54], [8.89, 6.75, 6.06], [6.84, 1.99, 8.44], [0.91, 2.39, 6.93]], "In": [[2.05, 9.64, 1.88], [4.43, 2.78, 6.49], [2.85, 8.31, 9.77], [9.36, 7.35, 8.88], [5.2, 10.11, 1.98], [9.44, 0.38, 6.68], [1.87, 6.13, 1.34], [9.25, 10.68, 1.83], [4.35, 0.36, 9.88], [4.86, 4.11, 3.13], [1.05, 5.49, 7.35], [3.08, 0.83, 4.6], [9.24, 4.37, 2.25], [7.2, 7.58, 3.13], [6.81, 0.55, 4.41], [1.74, 3.75, 4.0], [6.21, 7.92, 10.14], [1.63, 10.4, 7.51], [4.18, 8.33, 4.97], [6.9, 4.7, 10.37]], "O": [[0.9, 8.89, 3.56], [3.54, 7.97, 2.87], [0.18, 0.92, 7.86], [5.47, 6.17, 2.93], [8.16, 7.9, 7.34], [2.29, 2.46, 1.53], [10.34, 5.46, 8.97], [9.96, 7.1, 4.58], [9.01, 8.55, 2.22], [3.61, 2.94, 4.45], [7.99, 10.23, 5.67], [5.87, 9.21, 3.85], [10.52, 6.99, 6.95], [6.77, 2.6, 10.14], [0.08, 9.59, 6.14], [10.9, 2.41, 10.69], [9.36, 9.56, 9.57], [2.51, 1.59, 6.65], [3.69, 9.71, 0.3], [4.61, 7.59, 8.97], [10.01, 7.59, 0.0], [5.6, 5.21, 8.77], [5.06, 0.85, 5.59], [10.47, 1.95, 5.7], [8.03, 0.63, 8.35], [3.1, 9.94, 5.83], [8.46, 2.45, 1.75], [5.31, 1.03, 8.15], [1.02, 9.05, 9.07], [10.61, 3.31, 3.37], [1.28, 1.47, 3.83], [7.45, 7.35, 5.11], [6.07, 3.86, 1.23], [0.78, 3.43, 8.45], [7.65, 6.55, 9.92], [5.71, 4.3, 5.13], [0.22, 10.32, 0.92], [1.09, 4.0, 5.96], [9.08, 4.29, 0.03], [2.82, 5.01, 2.81], [3.45, 10.78, 2.84], [5.83, 8.11, 1.34], [8.23, 6.22, 1.78], [10.72, 6.09, 2.02], [1.53, 8.05, 0.56], [5.41, 0.87, 0.66], [8.44, 5.07, 6.5], [6.63, 9.84, 9.75], [7.15, 0.19, 2.36], [3.5, 10.09, 8.38], [7.89, 2.14, 5.37], [2.5, 6.51, 8.45], [8.24, 0.57, 0.13], [1.81, 4.61, 10.74], [8.01, 4.44, 3.94], [5.95, 2.23, 2.95], [3.88, 6.52, 0.63], [6.43, 3.18, 7.22], [3.45, 4.4, 7.41], [4.65, 6.65, 6.27], [1.94, 7.23, 5.52], [8.81, 3.08, 8.47], [2.94, 1.94, 9.77], [9.61, 0.66, 3.62], [5.54, 9.16, 6.6]], "Si": [[4.58, 7.11, 1.94], [8.09, 10.57, 9.69], [9.56, 7.16, 1.5], [10.63, 1.8, 4.08]], "W": [[1.8, 2.82, 10.82], [4.25, 5.98, 7.87], [7.42, 3.89, 5.54], [0.46, 8.13, 5.1], [6.79, 2.03, 1.26], [10.05, 3.73, 9.48]]}}, "density": {"method": "The volume that VASP's r²SCAN+rVV10 gave after the learned potential's quench.", "known_error": "It was 4% from the measured density (root mean square) in 45 oxide glasses and dense films.", "g_per_cm3": 6.05}, "thermal_conductivity": {"method": "Calculated by the harmonic theory of Allen and Feldman, in r²SCAN+rVV10 without spin, by our plane-wave PAW DFT code. That relaxed the cell's atoms again at its volume, to 0.003 eV/Å, and found its force constants by perturbation theory, at 500 eV and Γ. They were interpolated to 4×4×4 wavevectors, with the long-ranged forces of the Born charges. A mode's diffusivity sums its couplings to the others by the heat flux, and we gave that sum's delta function a Gaussian's standard deviation of 1.1 meV, which is four spacings of the lower half of the modes. The modes have Bose–Einstein statistics, and the structure is frozen at every temperature. Anharmonicity, the long free paths of sound waves, any electrons' heat and a film's interfaces are left out.", "known_error": "It usually reads low, and it failed its check on films. For about 55 bulk oxide glasses at room temperature, it gave a median 0.8 of the measured value, and 0.65 to 1.1 for eight in ten. About a quarter of those were measured as diffusivities, which we multiplied by our own heat capacities. For 19 oxide and nitride films the median was 0.8 too, but that range was 0.5 to 1.6, and it predicted the changes between one laboratory's films no better than assuming none. In–Zn and In–Ga–Zn oxides read 0.45 to 0.75, and no oxide of Hf or Zr could be checked. Other temperatures are nearly unchecked, and the cold values can be much lower still, as Si₃N₄'s was at 100 K.", "at_300_k_w_per_m_k": 0.663, "along_x_y_and_z_at_300_k_w_per_m_k": [0.687, 0.645, 0.657], "by_temperature_w_per_m_k": {"100 K": 0.369, "150 K": 0.485, "200 K": 0.566, "250 K": 0.622, "300 K": 0.663, "400 K": 0.715, "500 K": 0.744, "600 K": 0.762}}, "dielectric_response": {"method": "Perturbation theory in r²SCAN+rVV10 by our DFT code, on a shifted 2×2×2 mesh, with the ions' part from the harmonic modes at Γ. One soft mode can dominate that part in a cell.", "known_error": "These weren't themselves checked against measurements. In 356 oxide cells both constants were a median 2% above those of a method in VASP, whose static constant erred by about 25% against measured oxides. That one was 1.6 to 1.8 times too high for five of nine films with much La or Zr, and only 0.4 to 0.6 of the four highest measured constants, those of Nb₂O₅, SrTa₂O₆, LaLuO₃ and a bismuth borate.", "electronic_dielectric_constant": 3.8, "static_dielectric_constant": 15.3, "mean_born_charges_e": {"Al": 2.97, "In": 3.42, "O": -1.99, "Si": 3.21, "W": 5.04}}, "run_times": ["r²SCAN+rVV10 relaxation, perturbation theory with a field and Allen–Feldman sums in our DFT code (101 atoms): 612 s on 16 vCPUs (AMD EPYC)."]}